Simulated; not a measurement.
{"formula": "Y2Rh2Ir3B4", "space_group": "Fmmm", "property": "plasma frequency and Fermi velocity", "method": {"name": "r²SCAN", "program": "The DFT code and BoltzTraP2 26.3.1", "known_error": "In our tests on 28 metals, its plasma frequencies missed the measured ones by 13% in the median and were mostly too high, most of all in the magnets Fe and FeSn, at 1.7 and 2.6 times the measured."}, "notes": ["BoltzTraP2 interpolated the bands from 240 irreducible k-points. The sums over the Fermi surface are at 300 K, without spin–orbit coupling. The plasma frequency is Drude's, unscreened. All electrons are taken to have one mean free path λ, which isn't calculated. Correlations that make electrons heavier are left out."], "structure": {"cell": {"a": 5.466, "b": 9.699, "c": 11.32}, "sites": [["Y", "8i", 0, 0, 0.3592], ["Rh", "8f", 0.25, 0.25, 0.25], ["Ir", "4a", 0, 0, 0], ["Ir", "8e", 0.25, 0.25, 0], ["B", "16m", 0, 0.1571, 0.1325]], "relaxed_in": "r²SCAN", "starting_structure": "a calculated one from the Open Quantum Materials Database"}, "values": {"plasma_frequency_eV": 3.06, "rms_fermi_velocity_1e5_m_per_s": 4.2, "resistivity_times_mean_free_path_1e-16_ohm_m2": 23.9, "lowest_plasma_frequency_eV": 2.6, "highest_plasma_frequency_eV": 3.79, "resistivity_times_mean_free_path_along_best_axis_1e-16_ohm_m2": 16.7, "resistivity_times_mean_free_path_along_worst_axis_1e-16_ohm_m2": 30.9}, "ground_state": {"method": "r²SCAN", "program": "dft", "energy_above_hull_meV_per_atom": 51, "magnetic_order": "none"}, "notes_on_the_results": {"notes": ["The plasma frequency is 3.79 eV along b, 2.62 along a and 2.60 along c, with a root mean square of 3.06. On their own k-mesh, these sums have 0.28 states per eV and atom at the Fermi level.", "The resistivity times λ is 16.7 × 10⁻¹⁶ Ω m² along b, 30.2 along a and 30.9 along c, with a harmonic mean of 23.9.", "The remaining notes are on the crystal's structure and ground state.", "The crystal lies 51 meV per atom above another structure of this formula, one from OQMD in space group Fmmm too but with its atoms arranged differently."]}, "run_times": {"this_property": ["r²SCAN single point with band energies, 3 runs (11 atoms, 7×7×7 k-mesh): from 8 s (bands at 320 k-points) to 14 s (bands at 99 k-points) on 16 vCPUs, summing to 32 s.", "BoltzTraP2, band interpolation and Boltzmann transport, 2 runs (11 atoms, 5 bands): 4 s (99 irreducible k-points) and 4 s (240 irreducible k-points) on 4 vCPUs (Intel Xeon).", "Together these used 9.1 vCPU-minutes."]}}